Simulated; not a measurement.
{"formula": "Ba2UZrO6", "space_group": "C2/m", "property": "band gap", "method": {"name": "HSE06, without phonons or spin–orbit coupling", "program": "dft", "known_error": "We have no test on such magnets, and in our tests on four magnetic dioxides of actinides HSE06 missed the measured gap by 0.3 eV on average."}, "notes": ["Whether the gap is direct is judged in the zone of the magnetic cell, which is twice as large as the crystal's primitive cell and folds its bands.", "Spin–orbit coupling, which is left out, splits a partly filled f shell, and may change this gap markedly.", "The remaining notes are on the crystal's structure and ground state.", "The ground state's moments on uranium are the spins alone, without the orbital moments that spin–orbit coupling brings. The real moments on uranium, and their order, may be quite different, or they may vanish.", "r²SCAN+U can choose the wrong magnetic order, or give one to a crystal that really has none."], "structure": {"cell": {"a": 10.514, "b": 6.084, "c": 6.154, "beta": 125.23}, "sites": [["Ba", "4i", 0.2481, 0, 0.7424], ["U", "2a", 0, 0, 0], ["Zr", "2d", 0, 0.5, 0.5], ["O", "4i", 0.258, 0, 0.1959], ["O", "8j", 0.0351, 0.2562, 0.2954]], "relaxed_in": "r²SCAN+U (U = 1 eV on uranium)", "starting_structure": "a calculated one from the Alexandria database"}, "values": {"band_gap_eV": 2.41, "gap_type": "direct", "least_direct_gap_eV": 2.41, "band_gap_with_spin_orbit_eV": null, "sizes_of_the_largest_moments_within_atomic_spheres_μB": {"U": 1.66}}, "ground_state": {"method": "r²SCAN+U", "program": "dft", "energy_above_hull_meV_per_atom": 10, "band_gap_eV": 1.62, "band_gap_with_spin_orbit_eV": 1.43, "magnetic_order": "antiferromagnetic"}, "notes_on_the_results": {"notes": ["HSE06 with spin–orbit coupling isn't set up here for magnets. The change that the coupling makes in r²SCAN+U would leave a gap of 2.22 eV, but what it does to this partly filled shell there needn't hold in HSE06."]}, "run_times": {"this_property": ["HSE06 single point with band energies, 2 runs (20 atoms, 24 k-points, bands at 2 k-points, spin-polarised): 7.3 to 8.6 min each on 16 vCPUs (Intel Xeon).", "PBEsol+U single point, 2 runs (20 atoms, 15 k-points, spin-polarised): 10 s to 2.0 min each on 4 vCPUs (AMD EPYC).", "PBEsol+U search for the lowest filling of the orbitals (20 atoms, 15 k-points, spin-polarised, light settings): 3.7 min on 4 vCPUs (Intel Xeon).", "Together these used 4.6 vCPU-hours."]}}